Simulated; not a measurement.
{"formula": "Ta3WTe2S6", "space_group": "Imm2", "property": "orbital make-up of the electronic states", "method": {"name": "r²SCAN+rVV10, with Löwdin's projections of the states", "program": "our DFT code", "known_error": "In our tests on 61 crystals, our DFT code and VASP agreed within 0.05 eV on a centre and 1 point on a share nine times in ten, but another choice of orbitals often changes a share by 10 to 60% of itself, and typically moves a centre by 0.1 eV, or by 0.3 for an early metal's d and 0.7 for a metal's p."}, "notes": ["Our DFT code projects the states on free atoms' orbitals, made orthogonal by Löwdin's method, and our own script averages over energy, so counts and shares are approximate.", "A shell's centre is the mean energy of the middle 80% of its filled states, over all its element's atoms, and its marks are the means around their 10% and 90% points. Its count includes its share of the bonds, so a formally empty shell has one too.", "Energies are from the Fermi level, and states are counted down to −17 eV. A shell may have gaps between its marks, so its centre is a mean and needn't be a level. Weight in a distant band can pull a mark far out, and the centre too.", "Densities of states are of both spins, and are converged to about 5%, except beside narrow peaks and in dips. Those at the Fermi level are averaged over about 0.1 eV, so beside a steep edge they take in its tail.", "The rest of the states lies in shells that aren't named, such as most elements' outer s, or in no orbital, as between the atoms. Most metals' empty p shells aren't projected on, so their neighbours' counts and shares take in part of that weight.", "These states are calculated without spin–orbit coupling, which would split Ta 5d, Te 5p and W 5d."], "values": {"filled_shells": {"Ta 5d": {"electrons_per_atom": 4.0, "centre_eV": null, "lower_mark_eV": null, "upper_mark_eV": -0.4}, "W 5d": {"electrons_per_atom": 4.8, "centre_eV": -3.19, "lower_mark_eV": null, "upper_mark_eV": -0.4}, "Te 5s": {"electrons_per_atom": 1.8, "centre_eV": -11.1, "lower_mark_eV": -12.1, "upper_mark_eV": -6.0}, "Te 5p": {"electrons_per_atom": 4.0, "centre_eV": -2.82, "lower_mark_eV": -5.6, "upper_mark_eV": -0.9}, "S 3p": {"electrons_per_atom": 4.4, "centre_eV": -3.63, "lower_mark_eV": -5.7, "upper_mark_eV": -1.4}}, "states_at_the_fermi_level_per_eV_per_atom": 0.52, "mean_states_per_eV_per_atom_in_ranges_from_the_fermi_level": {"−1.5 to 0 eV": 0.57, "−0.3 to 0 eV": 0.5, "0 to 0.3 eV": 0.45, "0 to 1.5 eV": 0.17}, "shares_at_the_fermi_level_percent": {"Ta 5d": 57, "S 3p": 14, "Te 5p": 13, "W 5d": 11, "the rest": 5}, "states_at_the_fermi_level_per_eV_per_atom_of_its_element": {"Ta 5d": 1.17, "W 5d": 0.7, "Te 5s": 0.012, "Te 5p": 0.4, "S 3p": 0.15}}, "structure": {"cell": {"a": 3.321, "b": 26.347, "c": 5.83}, "sites": [["Ta", "2a", 0, 0, 0], ["Ta", "4d", 0, 0.2506, 0.0037], ["W", "2b", 0, 0.5, 0.0064], ["Te", "4d", 0, 0.3272, 0.6748], ["S", "4d", 0, 0.0568, 0.3413], ["S", "4d", 0, 0.1941, 0.6704], ["S", "4d", 0, 0.4418, 0.3312]], "relaxed_in": "r²SCAN+rVV10", "starting_structure": "a calculated one, made by putting other elements into a structure from the Materials Project or the Crystallography Open Database and relaxing it with the learned potential PET-OMat"}, "ground_state": {"method": "r²SCAN+rVV10", "program": "our DFT code", "energy_above_hull_meV_per_atom": 74, "magnetic_order": "none"}, "notes_on_the_results": {"notes": ["Part of Ta 5d lies far down, among the s bands, which pull its lower mark down to −9.0 eV, and can pull its centre too, which comes out at −3.05 eV, so neither is given as a value.", "Part of W 5d lies far down, among the s bands, which pull its lower mark down to −8.6 eV, so that isn't given as a value.", "Within 1.5 eV of the Fermi level the density of states, per eV and atom and averaged over about 0.1 eV, is highest (0.74) at −0.65 eV. Unaveraged, it is under 0.002, as in a gap or a very light band, from about +1.17 to +1.57 eV."]}, "run_times": {"this_property": ["Our DFT code, r²SCAN+rVV10 single point with density of states, 3 runs (12 atoms, 20×20×20 k-mesh for the density of states, spin-polarised): from 9.3 min (11×11×11 k-mesh) to 15 min (16×16×16 k-mesh) on 16 vCPUs (AMD EPYC), summing to 34 min."]}}